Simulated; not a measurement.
{"series": "added H (1/4 for each (1×1) cell), on bare fcc (110) faces of the class: metal", "what_changes": "the material, and with it the slab's cell and thickness", "about": "These values are gathered from the members' own records, and the series may have further members that aren't given here. A pair of members is compared in the methods that have both. The methods disagree on it if two put it in opposite orders, each by more than any stated margin, and it's otherwise too close to tell if one is within that margin. Signs are counted likewise. A percentage is null where the mean size is within the margin. Agreement between methods doesn't show that they're right.", "quantities": [{"quantity": "the mean energy of 1/2 H₂(g) → H(surface), in eV"}, {"quantity": "the change of the work function, in eV", "methods_and_checks": [{"for": ["bare Al(110), at 2.2 per nm²", "bare Cu(110), at 2.8 per nm²"], "about": "r²SCAN+rVV10, on the lowest structures that a search on learned potentials and DFT's relaxations found. A mean or a change counts from the starting surface. RPBE and rev-vdW-DF2 are single points on the r²SCAN+rVV10 structures and lattice, and of those only rev-vdW-DF2 has dispersion. The cell keeps the untreated lattice, so a modified layer can be strained. Energies have no zero-point, thermal or spin–orbit terms, and none is a barrier. Against measurements, r²SCAN+rVV10 overbound atoms on metals by a mean 12% of their bonds (28% for halogens), where RPBE erred by 5%, and its shifts of levels were off by 38%. Both missed our marks."}, {"for": ["bare Ni(110), at 2.9 per nm²"], "about": "r²SCAN+rVV10, on the lowest structures that a search on learned potentials and DFT's relaxations found. A mean or a change counts from the starting surface. The cell keeps the untreated lattice, so a modified layer can be strained. Energies have no zero-point, thermal or spin–orbit terms, and none is a barrier. Against measurements, r²SCAN+rVV10 overbound atoms on metals by a mean 12% of their bonds (28% for halogens), where RPBE erred by 5%, and its shifts of levels were off by 38%. Both missed our marks."}], "members": [{"member": "bare Al(110), at 2.2 per nm²", "r²SCAN+rVV10": 0.39, "RPBE": 0.38, "rev-vdW-DF2": 0.37}, {"member": "bare Cu(110), at 2.8 per nm²", "r²SCAN+rVV10": -0.03, "RPBE": -0.02, "rev-vdW-DF2": -0.02}, {"member": "bare Ni(110), at 2.9 per nm²", "note": "Its own record lists a doubt.", "r²SCAN+rVV10": 0.03, "RPBE": 0.02, "rev-vdW-DF2": 0.02}], "agreement": {"margin": 0.03, "RPBE against r²SCAN+rVV10": {"on_each_member's_sign": {"agree": 1, "disagree": 0, "too_close_to_tell": 2}, "on_each_pair's_order": {"agree": 3, "disagree": 0}, "mean_difference": -0.00333, "mean_absolute_difference_as_percent_of_the_mean_size": 6.7, "mean_absolute_difference_in_changes_between_members_as_percent_of_their_mean_size": 4.8}, "rev-vdW-DF2 against r²SCAN+rVV10": {"on_each_member's_sign": {"agree": 1, "disagree": 0, "too_close_to_tell": 2}, "on_each_pair's_order": {"agree": 3, "disagree": 0}, "mean_difference": -0.00667, "mean_absolute_difference_as_percent_of_the_mean_size": 8.9, "mean_absolute_difference_in_changes_between_members_as_percent_of_their_mean_size": 7.1}}}]}